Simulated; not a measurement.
{"formula": "Rb2Li2CeTe4", "space_group": "C2/m", "property": "refractive index and optical absorption", "method": {"name": "r²SCAN+rVV10 by independent particles, moved to HSE06's gap, without excitons, local fields, phonons or spin–orbit coupling", "program": "dft", "known_error": "In our tests on 54 crystals with direct gaps over 1.2 eV, it missed the refractive index measured below the gap by 3% on average, while Abbe numbers were about a quarter too high, and absorption near the edge was often only half the measured."}, "notes": ["The onsets share the error of HSE06's gap. In our three tests on gaps that end in an empty f level, HSE06 without spin–orbit coupling lay 0 to 1.1 eV above the measured optical gap.", "Coordinates of k are in the reciprocal axes of the conventional cell.", "The remaining notes are on the crystal's structure and ground state.", "r²SCAN leaves the 4f electron of trivalent Ce at the Fermi level, which can make an insulator a metal. A partly filled 4f shell has several states in r²SCAN, and a calculation can end in one that is up to 0.1 eV per atom above the lowest.", "Without spin–orbit coupling, a narrow gap in r²SCAN+rVV10 of a compound of Sb, Te, Hg or Tl can be too wide as well as too narrow.", "With spin–orbit coupling a gap in r²SCAN+rVV10 is usually too narrow, so it needn't be nearer the real one than the gap without."], "caution": "Some of these results are doubtful; see the notes after them.", "values": {"refractive_index_at_long_wavelengths": 2.52, "electronic_permittivity": 6.35, "refractive_index_at_589_nm": 3.15, "refractive_index_at_589_nm_by_polarisation": {"along b": 3.01, "along c": 2.9, "perpendicular to the bc plane": 3.55}, "birefringence_at_long_wavelengths": 0.182, "birefringence_at_589_nm": 0.65, "abbe_number": null, "onset_of_direct_absorption_at_1_per_μm_eV": 1.65, "onset_above_band_gap_eV": 0.37, "onset_of_direct_absorption_at_10_per_μm_eV": 1.92, "direct_absorption_at_589_nm_per_μm": 25, "efficiency_of_an_ideal_solar_cell_0.5_μm_thick_by_direct_absorption_percent": 22.2}, "structure": {"cell": {"a": 16.594, "b": 4.597, "c": 8.405, "beta": 109.73}, "sites": [["Rb", "4i", 0.1371, 0, 0.5659], ["Li", "4i", 0.3188, 0, 0.0118], ["Ce", "2a", 0, 0, 0], ["Te", "4i", 0.1957, 0, 0.1762], ["Te", "4i", 0.4854, 0, 0.2378]], "relaxed_in": "r²SCAN+rVV10", "starting_structure": "a calculated one from the Alexandria database"}, "ground_state": {"method": "r²SCAN+rVV10", "program": "dft", "energy_above_hull_meV_per_atom": 17, "magnetic_order": "none"}, "notes_on_the_results": {"notes": ["Every transition is moved up by 0.76 eV, which makes the least direct gap 1.52 eV, as in HSE06. The band gap in HSE06 is 1.28 eV, and without phonons nothing is absorbed between the two.", "The transition across r²SCAN+rVV10's least direct gap, at the zone-boundary point k = (1, 0, 0), is forbidden or nearly so: its Kane energy 2|p|²/m is under 0.01 eV. The first transition at that point whose mean Kane energy is 1 eV or more lies 2.22 eV higher.", "Some polarisation reaches 1 per μm at 1.63 eV, and at 1.74 eV all of them do, a spread of 0.11 eV. The first polarisation lies along b and the last along c, 90° apart.", "Up to 9 eV, the mean ε₂, smoothed by 0.1 eV, has peaks of 6.5 at 2.2 eV, 5.5 at 4.4 eV and 7.6 at 6.4 eV.", "Light of 589 nm lies above the direct gap, so the index there is the real part of a complex one, which we haven't tested and which can change fast with the wavelength. The mean index doesn't rise from 656 nm to 486, where it is 3.15 and 2.14, so it has no Abbe number.", "Sunlight (AM1.5G) offers 36.3 mA/cm² above the band gap of 1.28 eV, of which a film 500 nm thick on a mirror, with no reflection at its front, absorbs 24.7 by direct transitions. With only the radiative loss of a perfect absorber with that gap, a film's efficiency would be 22.2%. That is as uncertain as the absorption near the edge.", "The shift exceeds the gap that it corrects, so the strength of the absorption near the edge is uncertain. If p, d or f levels of Te form a band edge, spin–orbit coupling mixes them, which can brighten a weak or forbidden transition, though not one that parity forbids, and can shrink the spread between polarisations. r²SCAN+rVV10 misplaces the f levels of Ce, so the transitions from or to them are unreliable.", "Spin–orbit coupling, which is left out, narrows the least direct gap by 0.22 eV, and may move the onsets by as much.", "The remaining notes are on the crystal's structure and ground state.", "Its Ce comes out tetravalent, with no moment, which is doubtful in a compound without N, O, F or Cl: in our tests Ce was trivalent in all 30 such compounds that had a gap and a measured structure, though most of their formulas ask for that. So the real crystal, if it exists, may have moments on Ce, and then a narrower gap or none, whatever the method's usual error."]}, "run_times": {"this_property": ["HSE06 single point with band energies (9 atoms, 72 k-points, bands at 5 k-points): 7.3 min on 16 vCPUs (Intel Xeon).", "r²SCAN+rVV10 single point with independent-particle optics (9 atoms, 120 k-points, 60-point k-mesh for the optics, 115 bands, k·p interpolation between the k-points): 89 s on 4 vCPUs (Intel Xeon).", "r²SCAN+rVV10 single point with independent-particle optics (9 atoms, 120 k-points, 1 k-point for the optics, 28 empty bands): 1.8 min on 4 vCPUs (Intel Xeon).", "Together these used 2.2 vCPU-hours."]}}